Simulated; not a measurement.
{"formula": "La6SnAs4", "space_group": "Cmcm", "property": "orbital make-up of the electronic states", "method": {"name": "r²SCAN+rVV10, with Löwdin's projections of the states", "program": "our DFT code", "known_error": "In our tests on 61 crystals, our DFT code and VASP agreed within 0.05 eV on a centre and 1 point on a share nine times in ten, but another choice of orbitals often changes a share by 10 to 60% of itself, and typically moves a centre by 0.1 eV, or by 0.3 for an early metal's d and 0.7 for a metal's p."}, "notes": ["Our DFT code projects the states on free atoms' orbitals, made orthogonal by Löwdin's method, and our own script averages over energy, so counts and shares are approximate.", "A shell's centre is the mean energy of the middle 80% of its filled states, over all its element's atoms, and its marks are the means around their 10% and 90% points. Its count includes its share of the bonds, so a formally empty shell has one too.", "Energies are from the Fermi level, and states are counted down to −12 eV, or −17 for La 5d, Sn 5s, Sn 5p, As 4s and As 4p. A shell may have gaps between its marks, so its centre is a mean and needn't be a level. Weight in a distant band can pull a mark far out, and the centre too.", "Densities of states are of both spins, and are converged to about 5%, except beside narrow peaks and in dips. Those at the Fermi level are averaged over about 0.1 eV, so beside a steep edge they take in its tail.", "The rest of the states lies in shells that aren't named, such as most elements' outer s, or in no orbital, as between the atoms. Most metals' empty p shells aren't projected on, so their neighbours' counts and shares take in part of that weight.", "The d shell of La is wide enough to take in part of the neighbours' states, so its weight in the filled states and at the Fermi level can be too high.", "The f shell of La is empty in the free atom, so its count is mixed in from other states, and its weight in the filled states and at the Fermi level depends much on the projection.", "These states are calculated without spin–orbit coupling, which would split Sn 5p.", "The remaining notes are on the crystal's structure and ground state.", "r²SCAN+rVV10 can give a metal moments that are too large, or that the real one lacks, and can choose the wrong order."], "caution": "The crystal's structure or ground state is in some doubt; see the notes after the results.", "values": {"filled_shells": {"La 5d": {"electrons_per_atom": 2.0, "centre_eV": null, "lower_mark_eV": null, "upper_mark_eV": -0.5}, "La 4f": {"electrons_per_atom": 0.1, "centre_eV": -1.81, "lower_mark_eV": -4.7, "upper_mark_eV": -0.5}, "Sn 5s": {"electrons_per_atom": 1.4, "centre_eV": -6.73, "lower_mark_eV": -6.9, "upper_mark_eV": -6.1}, "Sn 5p": {"electrons_per_atom": 3.1, "centre_eV": -1.27, "lower_mark_eV": -2.3, "upper_mark_eV": -0.7}, "As 4s": {"electrons_per_atom": 1.5, "centre_eV": -10.28, "lower_mark_eV": -10.5, "upper_mark_eV": -10.0}, "As 4p": {"electrons_per_atom": 3.8, "centre_eV": -2.36, "lower_mark_eV": -3.2, "upper_mark_eV": -1.6}}, "states_at_the_fermi_level_per_eV_per_atom": 0.33, "mean_states_per_eV_per_atom_in_ranges_from_the_fermi_level": {"−1.5 to 0 eV": 0.47, "−0.3 to 0 eV": 0.34, "0 to 0.3 eV": 0.36, "0 to 1.5 eV": 0.7}, "shares_at_the_fermi_level_percent": {"La 5d": 77, "La 4f": 6, "Sn 5p": 6, "As 4p": 5, "the rest": 4}, "states_at_the_fermi_level_per_eV_per_atom_of_its_element": {"La 5d": 0.46, "La 4f": 0.038, "Sn 5s": 0.003, "Sn 5p": 0.22, "As 4s": 0.002, "As 4p": 0.047}}, "structure": {"cell": {"a": 4.403, "b": 14.253, "c": 22.142}, "sites": [["La", "4a", 0, 0, 0], ["La", "4c", 0, 0.1705, 0.25], ["La", "8f", 0, 0.2737, 0.5829], ["La", "8f", 0, 0.4553, 0.1626], ["Sn", "4c", 0, 0.8369, 0.25], ["As", "8f", 0, 0.0903, 0.1251], ["As", "8f", 0, 0.3621, 0.0421]], "relaxed_in": "r²SCAN+rVV10", "starting_structure": "a calculated one from the Alexandria database"}, "ground_state": {"method": "r²SCAN+rVV10", "program": "our DFT code", "energy_above_hull_meV_per_atom": 8, "magnetic_order": "ferromagnetic", "kind_of_order_is_decided_in_this_method": false}, "notes_on_the_results": {"notes": ["Part of La 5d lies far down, among the s bands, which pull its lower mark down to −7.0 eV, and can pull its centre too, which comes out at −2.19 eV, so neither is given as a value.", "Within 1.5 eV of the Fermi level the density of states, per eV and atom and averaged over about 0.1 eV, is highest (1.38) at −1.20 eV. It stays above half of that from −1.33 to −1.07 eV. Within 1.5 eV of the Fermi level it is lowest (0.11) at −0.80 eV.", "The remaining notes are on the crystal's structure and ground state.", "The magnetic order is undecided, since a rougher run with opposed spins, which are slight within the atomic spheres, ended near or below parallel spins and wasn't followed up."]}, "run_times": {"this_property": ["Our DFT code, r²SCAN+rVV10 single point with density of states (22 atoms, 243 k-points, 768-point k-mesh for the density of states, spin-polarised): 11 min on 16 vCPUs (Intel Xeon)."]}}